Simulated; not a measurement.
{"formula": "Co5ZnAl4", "space_group": "P4/mmm", "property": "magnetocrystalline anisotropy and orbital moments", "method": {"name": "r²SCAN with spin–orbit coupling, in the projected form, by second variation, summed by tetrahedra", "program": "dft", "known_error": "On 20 ferromagnetic metals in our tests, given their measured structures and orders, it had the measured easy direction for 16 and the anisotropy constant within a factor of two for 10, but another order can reverse its sign. r²SCAN has no unique form for spins that can tilt. On 60 random magnets with small cells, in the DFT code but with smearing, older PAW data and coarser k-meshes, the spin–orbit part in its multicollinear form, which we trust less, differed from the projected form's by a median of 21%, and had the other sign for 6. In the projected form, second variation came within 10% of self-consistent runs for 56 of the 58 of those that had both."}, "notes": ["The anisotropy is for 0 K, and includes the dipolar energy. We haven't tested the orbital moments against measurements.", "The remaining notes are on the crystal's structure and ground state.", "r²SCAN puts the magnetic metals Cr, Fe and Co too low in energy beside many of their compounds, so one that has been made can seem unstable, most of all where that element is among its competing phases."], "caution": "The crystal's structure or ground state is in some doubt; see the notes after the results.", "values": {"anisotropy_constant_MJ_per_m3": 0.38, "anisotropy_energy_meV_per_magnetic_atom": 0.054, "easy_axis": "a", "hard_axis": "c", "direction_is_clear_of_the_k_point_error": true, "orbital_moments_μB": {"spins along a": {"Co1": 0.022, "Co2": 0.023, "Co3": 0.054}, "spins along b": {"Co1": 0.025, "Co2": 0.026, "Co3": 0.043}}}, "structure": {"cell": {"a": 2.849, "c": 14.083}, "sites": [["Co", "1a", 0, 0, 0], ["Co", "2g", 0, 0, 0.1989], ["Co", "2g", 0, 0, 0.3976], ["Zn", "1d", 0.5, 0.5, 0.5], ["Al", "2h", 0.5, 0.5, 0.1001], ["Al", "2h", 0.5, 0.5, 0.3008]], "relaxed_in": "r²SCAN", "starting_structure": "a calculated one from the Alexandria database"}, "ground_state": {"method": "r²SCAN", "program": "dft", "energy_above_hull_meV_per_atom": 32, "magnetic_order": "antiferromagnetic"}, "notes_on_the_results": {"notes": ["In the calculated order, spins are opposed in all of the Co2–Co3 pairs at 2.80 Å and in all of the Co1–Co2 pairs at 2.80 Å. An element's sites are numbered as they come in the structure. The real crystal's pattern can be another.", "Spin–orbit coupling is added to the collinear state by second variation. In r²SCAN the spin moments within atomic spheres are Co1 ±0.62, Co2 ±0.62, Co3 ±0.95 μB.", "The easiest direction is a. Spins along b cost 0.054 meV per magnetic atom more, and along c, the hardest, 0.066. The barrier between the first two is K = 0.377 MJ/m³, to within about 0.008 from the k-points and how they are summed. The order has less symmetry than the crystal, and this is for the domain whose spins are reversed by the shortest step along b and kept by that along a.", "In meV per magnetic atom, the energy along b less that along a is made of +0.052 from spin–orbit coupling in second variation with smearing, −0.002 from removing the smearing and +0.004 from the dipolar fields between the atoms (without a sample's shape). Half the change in each element's spin–orbit energy is Co +0.049, Zn +0.001, Al +0.000. That splits what two elements cause together equally between them, and would add up to the first part if second order were exact.", "Orbital moments are means over a site's atoms, projected on orthogonalised (Löwdin) atomic orbitals, in second variation, and positive where parallel to the atom's spin.", "The dipolar part is summed over the spin density of the run without spin–orbit coupling. It leaves out each atom's field on itself, taking an atom to be all the points that lie nearest to it. With touching spheres as the atoms, it would be +0.003 meV per magnetic atom, in place of +0.004.", "In its projected form, r²SCAN sees the spin density only along the direction that is being tested, so a tilt of the spins away from that direction has no exchange field.", "The finest k-mesh has 1,440 points. The directions' energies are summed on it by tetrahedra, which have no smearing but converge more slowly with the k-mesh. The density, the spin and orbital moments and the elements' shares have a Gaussian smearing of 0.1 eV. The PAW data and the cutoff, of 561 eV, are the defaults of the DFT code.", "The remaining notes are on the crystal's structure and ground state.", "DFT often gives a metal weak moments that the real one lacks, so this one's may not be real.", "In its magnetic order, a distortion strains the crystal by up to 1.3%, which is averaged out in the structure that is given."]}, "run_times": {"this_property": ["r²SCAN single point (20 atoms, 180 k-points, spin-polarised): 27 s on 8 vCPUs (Intel Xeon).", "NumPy and SciPy, dipolar sum over the spin density: 7 s on 8 vCPUs (Intel Xeon).", "r²SCAN single point with force-theorem magnetic anisotropy, continued from the converged state, 2 runs (20 atoms, 180 k-points, spin-polarised): 70 s and 4.0 min (1,440-point k-mesh for the non-self-consistent bands) on 8 vCPUs (Intel Xeon).", "Together these used 46 vCPU-minutes."]}}